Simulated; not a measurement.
{"formula": "Y2GeWO8", "space_group": "I-4", "property": "band gap under pressure", "method": {"name": "r²SCAN, from cells of slightly less and more volume with the shape and atoms relaxed, at 0 K", "program": "our DFT code", "known_error": "In our tests of r²SCAN on nine mostly stiff crystals without moments, the gap's dE/d ln V was on average 1.0 eV from the measured one and its dE/dP 7 meV per GPa, though a soft crystal's error per GPa can be many times that."}, "notes": ["The slopes leave out spin–orbit coupling, which can change them.", "The remaining notes are on the crystal's structure and ground state.", "In a wide-gap oxide of Ti, V, Nb, Ta, Mo or W, the gap in r²SCAN is typically 0 to 15% below the measured edge of absorption, by our tests."], "caution": "Some of these results are doubtful; see the notes after them.", "structure": {"cell": {"a": 5.099, "c": 11.02}, "sites": [["Y", "2a", 0, 0, 0], ["Y", "2c", 0, 0.5, 0.25], ["Ge", "2b", 0, 0, 0.5], ["W", "2d", 0, 0.5, 0.75], ["O", "8g", 0.1576, 0.2408, 0.8326], ["O", "8g", 0.17, 0.7608, 0.4126]], "relaxed_in": "r²SCAN", "starting_structure": "a guess, made by putting other elements into another crystal's structure, and relaxing or resizing it with learned potentials"}, "values": {"gap_slope_with_pressure_meV_per_GPa": 11.6, "gap_slope_with_log_volume_eV": -1.79, "least_direct_gap_slope_with_log_volume_eV": -2.56, "hydrostatic_bulk_modulus_GPa": 154}, "ground_state": {"method": "r²SCAN", "program": "our DFT code", "energy_above_hull_meV_per_atom": 0, "band_gap_eV": 3.48, "band_gap_with_spin_orbit_eV": 3.46, "magnetic_order": "none"}, "repeats": [{"of": "a calculation under pressure", "report": ["This is VASP's calculation of the response to pressure, in r²SCAN, after the crystal was relaxed again.", "Under pressure: with 2% less and more volume (steps of 0.02 in ln V), and the shape and atoms relaxed, the pressure changes by +3.20 and −2.95 GPa, which is a bulk modulus of 154 GPa.", "The r²SCAN gap changes by +35 meV when squeezed and by −37 meV when stretched, so dE/d ln V is −1.79 eV and dE/dP is 11.6 meV per GPa.", "The least direct gap changes by +48 meV when squeezed and by −53 meV when stretched, so its dE/d ln V is −2.52 eV and its dE/dP is 16.3 meV per GPa.", "To allow for noise, this repeat takes a kink 1.5 times as large as a first run would. It may leave a strained cell's shape less fully relaxed, and doesn't refine its search for the band edges."], "run_times": {"this_calculation": ["The learned potential PET-OMat, finite-difference Hessian to precondition DFT's relaxation, 4 runs (12 atoms): 10 to 12 s each on 4 vCPUs (Intel Xeon), summing to 44 s."]}}], "notes_on_the_results": {"notes": ["With 2% less and more volume (steps of 0.02 in ln V), and the shape and atoms relaxed, the pressure changes by +3.22 and −2.95 GPa, which is a bulk modulus of 154 GPa. Each 1% of volume changes a by 0.28% and c by 0.43%.", "The r²SCAN gap changes by +35 meV when squeezed and by −36 meV when stretched, so dE/d ln V is −1.79 eV and dE/dP is 11.6 meV per GPa.", "The least direct gap changes by +49 meV when squeezed and by −53 meV when stretched, so its dE/d ln V is −2.56 eV and its dE/dP is 16.6 meV per GPa.", "Its elastic constants didn't settle whether the structure is mechanically stable, and these results are for it with its symmetry kept."]}, "run_times": {"this_property": ["Our DFT code, r²SCAN relaxation in a fixed cell, 5 runs (12 atoms, 256 k-points): from 6 s (1 step) to 12 s (3 steps) on 16 vCPUs (AMD EPYC), summing to 46 s.", "Our DFT code, r²SCAN single point with band energies, 3 runs (12 atoms, 75 k-points): from 12 s (bands at 26 k-points) to 12 s (bands at 27 k-points) on 4 vCPUs (AMD EPYC), summing to 36 s.", "Together these used 15 vCPU-minutes."]}}